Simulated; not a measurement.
{"formula": "Rb2CuCl4", "space_group": "Cmce", "property": "relaxed structure and ground state", "method": {"name": "r²SCAN+D3", "program": "dft", "in_general": "The crystal is relaxed with density functional theory in a plane-wave PAW code, using r²SCAN+D3, with spin. That is r²SCAN, a meta-GGA functional, with the D3(BJ) correction for dispersion forces. DFT starts from a learned potential's guess (PET-MAD or PET-OMat) where that lies near the starting structure, and from the starting structure too where the guess goes far. A few collinear magnetic orders are tried wherever a moment survives, and the relaxation keeps the starting symmetry unless such an order lowers it. All this is at 0 K, for perfectly ordered crystals, without zero-point energy, spin–orbit coupling or a Hubbard U. D3 adds an attraction between pairs of atoms, whose strength goes by their elements and their numbers of neighbours. It is used with Becke–Johnson damping and without its three-body term. D4 has one, but its pair terms differ too, since they depend on charges and have other fitted numbers. In the binding between layers, chains or molecules, that difference outweighed the triples in about half of 38 crystals that we compared. For some elements the pairs' strength can change abruptly with the number of neighbours, which put steps of up to 75 meV per atom in the energies of their measured crystals as we scaled the cells. Such steps turned up with Cr, Mn, Fe, Co, Ni, Ge, Mo, Tc, Ru, Pd, In, Sn, W, Re, Tl and Pb, though seldom with some of them."}, "values": {"volume_Å3_per_atom": 27.7, "density_g_per_cm3": 3.22, "formation_energy_eV_per_atom": -1.679, "band_gap_eV": 0.7, "least_direct_gap_eV": 1.19, "magnetic_order": "ferromagnetic", "net_spin_moment_μB_per_formula_unit": 1.0, "largest_atomic_spin_moment_μB": 0.59}, "structure": {"cell": {"a": 15.583, "b": 7.055, "c": 7.055}, "sites": [["Rb", "8d", 0.3602, 0, 0], ["Cu", "4a", 0, 0, 0], ["Cl", "8d", 0.1517, 0, 0], ["Cl", "8f", 0, 0.2277, 0.2277]], "relaxed_in": "r²SCAN+D3", "starting_structure": "a measured one from the Crystallography Open Database", "before_relaxation": {"space_group": "Cmce", "cell": {"a": 15.534, "b": 7.197, "c": 7.187}, "sites": [["Rb", "8d", 0.3584, 0, 0], ["Cu", "4a", 0, 0, 0], ["Cl", "8d", 0.1496, 0, 0], ["Cl", "8f", 0, 0.234, 0.232]]}}, "measured": ["Measured at an unlisted temperature: a = 15.534 Å, b = 7.197 Å and c = 7.187 Å (Witteveen et al., Materials Research Bulletin 9, 345, 1974; COD 1528214). The relaxed volume is 3.5% smaller. In the measured cell, the relaxed fractional coordinates put every atom within 0.06 Å of its measured place."], "notes_on_the_results": {"notes": ["Relaxed Rb₂CuCl₄: space group Cmce, 14 atoms in the primitive cell, 27.70 Å³ per atom, 3.22 g/cm³", "Neighbours: Rb has 9 Cl (1 at 3.25, 4 at 3.32 and 4 at 3.53 Å). Cu has 6 Cl (2 at 2.27, 2 at 2.36 and 2 at 2.72 Å) [CuCl₆ octahedron, uneven bonds]. Cl1 has 1 Cu at 2.36 Å and 5 Rb (1 at 3.25 and 4 at 3.53 Å). Cl2 has 2 Cu at 2.27 and 2.72 Å (180° apart) and 4 Rb at 3.32 Å.", "Formation energy: −1.679 eV per atom, from bcc Rb (space group Im-3m), fcc Cu (space group Fm-3m) and Cl₂ molecules.", "Magnetism: undecided, since the lowest states are too close to rank with confidence. One has opposed spins and no net moment, and the results here are for another, which is ferromagnetic, with a net moment of 1.00 μB per formula unit (μ₀M = 0.060 T). The pairs that Cl bridges at over 140° are Cu–Cl–Cu at 4.99 Å (180°). The moments within atomic spheres, whose radii are about 0.4 of each atom's shortest bond and so grow with it, are Cu 0.59, Cl1 0.09, Cl2 0.08 μB.", "No state is clearly lower than this one, of those found from ten collinear starts. On the structure relaxed from parallel spins, rougher runs with fewer k-points give the states these energies in meV per Cu, by the share of Cu–Cu pairs that are opposed: none at 4.99 Å and all at 8.55 Å, −0.2; parallel, 0; 1/4 at 4.99 Å and 1/4 at 8.55 Å, +4.1; half at 4.99 Å and none at 8.55 Å, +8.0; all at 4.99 Å and all at 8.55 Å, +26. With the full k-points, and relaxed only where that promised a gain, the best other state lies 0.2 meV per Cu lower. That is within these runs' error, and here parallel spins are shown. The list leaves out further states, from +8.0 up.", "Band gap (r²SCAN+D3): 0.70 eV, from the top of the valence bands at the zone-boundary point k = (1, 0, 0) in the majority spin to the bottom of the conduction bands at a point near k = (0, 0.53, 0) in the other. The least direct gap within one spin is 1.19 eV, at a point near k = (1, 0.39, 0). Here k is in the reciprocal axes of the conventional cell."]}, "run_times": {"this_calculation": ["r²SCAN+D3 single point, 7 runs (14 atoms): from 9 s (36 k-points, light settings) to 18 s (48 k-points, spin-polarised, light settings) on 4 vCPUs, summing to 83 s.", "r²SCAN+D3 single point, 10 runs (spin-polarised): from 10 s (28 atoms, 18 k-points, light settings) to 57 s (56 atoms, 16 k-points, light settings) on 16 vCPUs, summing to 3.4 min.", "r²SCAN+D3 relaxation (14 atoms, 75 k-points, spin-polarised, 7 steps): 29 s on 16 vCPUs (Intel Xeon).", "r²SCAN+D3 single point with band energies, 5 runs (14 atoms, 120 k-points, spin-polarised): from 10 s (bands at 15 k-points) to 22 s (bands at 22 k-points) on 16 vCPUs, summing to 74 s.", "s-dftd3, D3 dispersion energies at several volumes (14 atoms): 1 s on 4 vCPUs (AMD EPYC).", "Together these used 87 vCPU-minutes."]}}